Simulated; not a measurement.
{"series": "dissociative adsorption, as the crystal changes (reaction: GeH₄(g) → GeH₃* + H*; face: (001)-2×1; cover of the other sites: Cl; site: the two atoms of one dimer)", "what_changes": "the crystal", "about": "These values are gathered from the members' own records, and the series may have further members that aren't given here. A pair of members is compared in the methods that have both. The methods disagree on it if two put it in opposite orders, each by more than any stated margin, and it's otherwise too close to tell if one is within that margin. Signs are counted likewise. A percentage is null where the mean size is within the margin. Agreement between methods doesn't show that they're right.", "quantities": [{"quantity": "the barrier from the lowest earlier minimum on the surface to the saddle, in eV", "methods_and_checks": ["Plane-wave PAW DFT on slabs in the DFT code, with no zero-point terms. A learned potential proposed the structures, r²SCAN+rVV10 converged them, and any other method is a single point on those. This sort of step missed our check against measurements. Against 3 measured activation energies of hydrides' and HCl's sticking on Si(001) and Ge(001), with zero-point terms added and the lowest of our mechanisms for each, r²SCAN+rVV10 was off by 0.33 eV on average (98% of their mean size), and too low in each. On the same structures the error was 0.26 eV (77%) in HSE06-D3(BJ), 0.21 eV (62%) in rev-vdW-DF2, 0.19 eV (57%) in RPBE. An apparent activation energy of sticking is only a rough measure of the saddle's energy from the gas. RPBE has no dispersion term, so can put a state that dispersion binds, as it does a large adsorbed molecule, far too high. The methods' agreement is therefore also counted without it. A value “on a cluster” is a hybrid's on the slab, corrected to the named method on a cluster that is cut from it, and so isn't independent of that hybrid's."], "members": [{"member": "Ge, at the two atoms of one dimer (bare Ge and bare Ge)", "note": "Its own record lists a doubt.", "r²SCAN+rVV10": 1.0, "HSE06-D3(BJ)": 1.03, "rev-vdW-DF2": 1.07, "RPBE": 1.08, "ωB97M-V on a cluster": 1.17}, {"member": "Si, at the two atoms of one dimer (bare Si and bare Si)", "r²SCAN+rVV10": 0.28, "CCSD(T) on a cluster": 0.39, "HSE06-D3(BJ)": 0.27, "rev-vdW-DF2": 0.3, "RPBE": 0.28, "ωB97M-V on a cluster": 0.39}], "agreement": {"margin": 0.03, "all methods but RPBE and ωB97M-V on a cluster and CCSD(T) on a cluster": {"on_each_member's_sign": {"agree": 2, "disagree": 0}, "on_each_pair's_order": {"agree": 1, "disagree": 0}}, "all methods": {"on_each_member's_sign": {"agree": 2, "disagree": 0}, "on_each_pair's_order": {"agree": 1, "disagree": 0}}, "HSE06-D3(BJ) against r²SCAN+rVV10": {"on_each_member's_sign": {"agree": 2, "disagree": 0}, "on_each_pair's_order": {"agree": 1, "disagree": 0}, "mean_difference": 0.01, "mean_absolute_difference_as_percent_of_the_mean_size": 3.1, "mean_absolute_difference_in_changes_between_members_as_percent_of_their_mean_size": 5.6}, "rev-vdW-DF2 against r²SCAN+rVV10": {"on_each_member's_sign": {"agree": 2, "disagree": 0}, "on_each_pair's_order": {"agree": 1, "disagree": 0}, "mean_difference": 0.045, "mean_absolute_difference_as_percent_of_the_mean_size": 7.0, "mean_absolute_difference_in_changes_between_members_as_percent_of_their_mean_size": 6.9}, "RPBE against r²SCAN+rVV10": {"on_each_member's_sign": {"agree": 2, "disagree": 0}, "on_each_pair's_order": {"agree": 1, "disagree": 0}, "mean_difference": 0.04, "mean_absolute_difference_as_percent_of_the_mean_size": 6.3, "mean_absolute_difference_in_changes_between_members_as_percent_of_their_mean_size": 11.1}, "ωB97M-V on a cluster against r²SCAN+rVV10": {"on_each_member's_sign": {"agree": 2, "disagree": 0}, "on_each_pair's_order": {"agree": 1, "disagree": 0}, "mean_difference": 0.14, "mean_absolute_difference_as_percent_of_the_mean_size": 21.9, "mean_absolute_difference_in_changes_between_members_as_percent_of_their_mean_size": 8.3}}}, {"quantity": "the largest rise on the whole way from the reactants to the products, any desorption included, in eV", "methods_and_checks": ["Plane-wave PAW DFT on slabs in the DFT code, with no zero-point terms. A learned potential proposed the structures, r²SCAN+rVV10 converged them, and any other method is a single point on those. This sort of step missed our check against measurements. Against 3 measured activation energies of hydrides' and HCl's sticking on Si(001) and Ge(001), with zero-point terms added and the lowest of our mechanisms for each, r²SCAN+rVV10 was off by 0.33 eV on average (98% of their mean size), and too low in each. On the same structures the error was 0.26 eV (77%) in HSE06-D3(BJ), 0.21 eV (62%) in rev-vdW-DF2, 0.19 eV (57%) in RPBE. An apparent activation energy of sticking is only a rough measure of the saddle's energy from the gas. RPBE has no dispersion term, so can put a state that dispersion binds, as it does a large adsorbed molecule, far too high. The methods' agreement is therefore also counted without it. A value “on a cluster” is a hybrid's on the slab, corrected to the named method on a cluster that is cut from it, and so isn't independent of that hybrid's."], "members": [{"member": "Ge, at the two atoms of one dimer (bare Ge and bare Ge)", "note": "Its own record lists a doubt.", "r²SCAN+rVV10": 1.0, "HSE06-D3(BJ)": 1.03, "rev-vdW-DF2": 1.07, "RPBE": 1.08, "ωB97M-V on a cluster": 1.17}, {"member": "Si, at the two atoms of one dimer (bare Si and bare Si)", "r²SCAN+rVV10": 0.28, "CCSD(T) on a cluster": 0.39, "HSE06-D3(BJ)": 0.27, "rev-vdW-DF2": 0.3, "RPBE": 0.28, "ωB97M-V on a cluster": 0.39}], "agreement": {"margin": 0.03, "all methods but RPBE and ωB97M-V on a cluster and CCSD(T) on a cluster": {"on_each_member's_sign": {"agree": 2, "disagree": 0}, "on_each_pair's_order": {"agree": 1, "disagree": 0}}, "all methods": {"on_each_member's_sign": {"agree": 2, "disagree": 0}, "on_each_pair's_order": {"agree": 1, "disagree": 0}}, "HSE06-D3(BJ) against r²SCAN+rVV10": {"on_each_member's_sign": {"agree": 2, "disagree": 0}, "on_each_pair's_order": {"agree": 1, "disagree": 0}, "mean_difference": 0.01, "mean_absolute_difference_as_percent_of_the_mean_size": 3.1, "mean_absolute_difference_in_changes_between_members_as_percent_of_their_mean_size": 5.6}, "rev-vdW-DF2 against r²SCAN+rVV10": {"on_each_member's_sign": {"agree": 2, "disagree": 0}, "on_each_pair's_order": {"agree": 1, "disagree": 0}, "mean_difference": 0.045, "mean_absolute_difference_as_percent_of_the_mean_size": 7.0, "mean_absolute_difference_in_changes_between_members_as_percent_of_their_mean_size": 6.9}, "RPBE against r²SCAN+rVV10": {"on_each_member's_sign": {"agree": 2, "disagree": 0}, "on_each_pair's_order": {"agree": 1, "disagree": 0}, "mean_difference": 0.04, "mean_absolute_difference_as_percent_of_the_mean_size": 6.3, "mean_absolute_difference_in_changes_between_members_as_percent_of_their_mean_size": 11.1}, "ωB97M-V on a cluster against r²SCAN+rVV10": {"on_each_member's_sign": {"agree": 2, "disagree": 0}, "on_each_pair's_order": {"agree": 1, "disagree": 0}, "mean_difference": 0.14, "mean_absolute_difference_as_percent_of_the_mean_size": 21.9, "mean_absolute_difference_in_changes_between_members_as_percent_of_their_mean_size": 8.3}}}, {"quantity": "the saddle's energy from the gas, in eV", "methods_and_checks": ["Plane-wave PAW DFT on slabs in the DFT code, with no zero-point terms. A learned potential proposed the structures, r²SCAN+rVV10 converged them, and any other method is a single point on those. This sort of step missed our check against measurements. Against 3 measured activation energies of hydrides' and HCl's sticking on Si(001) and Ge(001), with zero-point terms added and the lowest of our mechanisms for each, r²SCAN+rVV10 was off by 0.33 eV on average (98% of their mean size), and too low in each. On the same structures the error was 0.26 eV (77%) in HSE06-D3(BJ), 0.21 eV (62%) in rev-vdW-DF2, 0.19 eV (57%) in RPBE. An apparent activation energy of sticking is only a rough measure of the saddle's energy from the gas. RPBE has no dispersion term, so can put a state that dispersion binds, as it does a large adsorbed molecule, far too high. The methods' agreement is therefore also counted without it. A value “on a cluster” is a hybrid's on the slab, corrected to the named method on a cluster that is cut from it, and so isn't independent of that hybrid's."], "members": [{"member": "Ge, at the two atoms of one dimer (bare Ge and bare Ge)", "note": "Its own record lists a doubt.", "r²SCAN+rVV10": 0.35, "HSE06-D3(BJ)": 0.3, "rev-vdW-DF2": 0.48, "RPBE": 0.95, "ωB97M-V on a cluster": 0.51}, {"member": "Si, at the two atoms of one dimer (bare Si and bare Si)", "r²SCAN+rVV10": -0.32, "CCSD(T) on a cluster": -0.17, "HSE06-D3(BJ)": -0.45, "rev-vdW-DF2": -0.28, "RPBE": 0.2, "ωB97M-V on a cluster": -0.27}], "agreement": {"margin": 0.03, "all methods but RPBE and ωB97M-V on a cluster and CCSD(T) on a cluster": {"on_each_member's_sign": {"agree": 2, "disagree": 0}, "on_each_pair's_order": {"agree": 1, "disagree": 0}}, "all methods": {"on_each_member's_sign": {"agree": 1, "disagree": 1}, "on_each_pair's_order": {"agree": 1, "disagree": 0}}, "HSE06-D3(BJ) against r²SCAN+rVV10": {"on_each_member's_sign": {"agree": 2, "disagree": 0}, "on_each_pair's_order": {"agree": 1, "disagree": 0}, "mean_difference": -0.09, "mean_absolute_difference_as_percent_of_the_mean_size": 26.9, "mean_absolute_difference_in_changes_between_members_as_percent_of_their_mean_size": 11.9}, "rev-vdW-DF2 against r²SCAN+rVV10": {"on_each_member's_sign": {"agree": 2, "disagree": 0}, "on_each_pair's_order": {"agree": 1, "disagree": 0}, "mean_difference": 0.085, "mean_absolute_difference_as_percent_of_the_mean_size": 25.4, "mean_absolute_difference_in_changes_between_members_as_percent_of_their_mean_size": 13.4}, "RPBE against r²SCAN+rVV10": {"on_each_member's_sign": {"agree": 1, "disagree": 1}, "on_each_pair's_order": {"agree": 1, "disagree": 0}, "mean_difference": 0.56, "mean_absolute_difference_as_percent_of_the_mean_size": 167.2, "mean_absolute_difference_in_changes_between_members_as_percent_of_their_mean_size": 11.9}, "ωB97M-V on a cluster against r²SCAN+rVV10": {"on_each_member's_sign": {"agree": 2, "disagree": 0}, "on_each_pair's_order": {"agree": 1, "disagree": 0}, "mean_difference": 0.105, "mean_absolute_difference_as_percent_of_the_mean_size": 31.3, "mean_absolute_difference_in_changes_between_members_as_percent_of_their_mean_size": 16.4}}}, {"quantity": "the adsorption energy, in eV", "methods_and_checks": ["Plane-wave PAW DFT on slabs in the DFT code, with no zero-point terms. A learned potential proposed the structures, r²SCAN+rVV10 converged them, and any other method is a single point on those. This sort of step missed our check against measurements. Against 3 measured activation energies of hydrides' and HCl's sticking on Si(001) and Ge(001), with zero-point terms added and the lowest of our mechanisms for each, r²SCAN+rVV10 was off by 0.33 eV on average (98% of their mean size), and too low in each. On the same structures the error was 0.26 eV (77%) in HSE06-D3(BJ), 0.21 eV (62%) in rev-vdW-DF2, 0.19 eV (57%) in RPBE. An apparent activation energy of sticking is only a rough measure of the saddle's energy from the gas. RPBE has no dispersion term, so can put a state that dispersion binds, as it does a large adsorbed molecule, far too high. The methods' agreement is therefore also counted without it. A value “on a cluster” is a hybrid's on the slab, corrected to the named method on a cluster that is cut from it, and so isn't independent of that hybrid's."], "members": [{"member": "Ge, at the two atoms of one dimer (bare Ge and bare Ge)", "note": "Its own record lists a doubt.", "r²SCAN+rVV10": -0.65, "HSE06-D3(BJ)": -0.73, "rev-vdW-DF2": -0.59, "RPBE": -0.13, "ωB97M-V on a cluster": -0.67}, {"member": "Si, at the two atoms of one dimer (bare Si and bare Si)", "r²SCAN+rVV10": -0.6, "CCSD(T) on a cluster": -0.56, "HSE06-D3(BJ)": -0.73, "rev-vdW-DF2": -0.58, "RPBE": -0.08, "ωB97M-V on a cluster": -0.67}], "agreement": {"margin": 0.03, "all methods but RPBE and ωB97M-V on a cluster and CCSD(T) on a cluster": {"on_each_member's_sign": {"agree": 2, "disagree": 0}, "on_each_pair's_order": {"agree": 0, "disagree": 0, "too_close_to_tell": 1}}, "all methods": {"on_each_member's_sign": {"agree": 2, "disagree": 0}, "on_each_pair's_order": {"agree": 0, "disagree": 0, "too_close_to_tell": 1}}, "HSE06-D3(BJ) against r²SCAN+rVV10": {"on_each_member's_sign": {"agree": 2, "disagree": 0}, "on_each_pair's_order": {"agree": 0, "disagree": 0, "too_close_to_tell": 1}, "mean_difference": -0.105, "mean_absolute_difference_as_percent_of_the_mean_size": 16.8, "mean_absolute_difference_in_changes_between_members_as_percent_of_their_mean_size": 100.0}, "rev-vdW-DF2 against r²SCAN+rVV10": {"on_each_member's_sign": {"agree": 2, "disagree": 0}, "on_each_pair's_order": {"agree": 0, "disagree": 0, "too_close_to_tell": 1}, "mean_difference": 0.04, "mean_absolute_difference_as_percent_of_the_mean_size": 6.4, "mean_absolute_difference_in_changes_between_members_as_percent_of_their_mean_size": 80.0}, "RPBE against r²SCAN+rVV10": {"on_each_member's_sign": {"agree": 2, "disagree": 0}, "on_each_pair's_order": {"agree": 1, "disagree": 0}, "mean_difference": 0.52, "mean_absolute_difference_as_percent_of_the_mean_size": 83.2, "mean_absolute_difference_in_changes_between_members_as_percent_of_their_mean_size": 0.0}, "ωB97M-V on a cluster against r²SCAN+rVV10": {"on_each_member's_sign": {"agree": 2, "disagree": 0}, "on_each_pair's_order": {"agree": 0, "disagree": 0, "too_close_to_tell": 1}, "mean_difference": -0.045, "mean_absolute_difference_as_percent_of_the_mean_size": 7.2, "mean_absolute_difference_in_changes_between_members_as_percent_of_their_mean_size": 100.0}}}, {"quantity": "the reaction energy, in eV", "methods_and_checks": ["Plane-wave PAW DFT on slabs in the DFT code, with no zero-point terms. A learned potential proposed the structures, r²SCAN+rVV10 converged them, and any other method is a single point on those. This sort of step missed our check against measurements. Against 3 measured activation energies of hydrides' and HCl's sticking on Si(001) and Ge(001), with zero-point terms added and the lowest of our mechanisms for each, r²SCAN+rVV10 was off by 0.33 eV on average (98% of their mean size), and too low in each. On the same structures the error was 0.26 eV (77%) in HSE06-D3(BJ), 0.21 eV (62%) in rev-vdW-DF2, 0.19 eV (57%) in RPBE. An apparent activation energy of sticking is only a rough measure of the saddle's energy from the gas. RPBE has no dispersion term, so can put a state that dispersion binds, as it does a large adsorbed molecule, far too high. The methods' agreement is therefore also counted without it. A value “on a cluster” is a hybrid's on the slab, corrected to the named method on a cluster that is cut from it, and so isn't independent of that hybrid's."], "members": [{"member": "Ge, at the two atoms of one dimer (bare Ge and bare Ge)", "note": "Its own record lists a doubt.", "r²SCAN+rVV10": -1.91, "HSE06-D3(BJ)": -1.99, "rev-vdW-DF2": -1.48, "RPBE": -1.0}, {"member": "Si, at the two atoms of one dimer (bare Si and bare Si)", "r²SCAN+rVV10": -2.55, "CCSD(T) on a cluster": -2.57, "HSE06-D3(BJ)": -2.64, "rev-vdW-DF2": -2.32, "RPBE": -1.79, "ωB97M-V on a cluster": -2.61}], "agreement": {"margin": 0.03, "all methods but RPBE and CCSD(T) on a cluster and ωB97M-V on a cluster": {"on_each_member's_sign": {"agree": 2, "disagree": 0}, "on_each_pair's_order": {"agree": 1, "disagree": 0}}, "all methods": {"on_each_member's_sign": {"agree": 2, "disagree": 0}, "on_each_pair's_order": {"agree": 1, "disagree": 0}}, "HSE06-D3(BJ) against r²SCAN+rVV10": {"on_each_member's_sign": {"agree": 2, "disagree": 0}, "on_each_pair's_order": {"agree": 1, "disagree": 0}, "mean_difference": -0.085, "mean_absolute_difference_as_percent_of_the_mean_size": 3.8, "mean_absolute_difference_in_changes_between_members_as_percent_of_their_mean_size": 1.6}, "rev-vdW-DF2 against r²SCAN+rVV10": {"on_each_member's_sign": {"agree": 2, "disagree": 0}, "on_each_pair's_order": {"agree": 1, "disagree": 0}, "mean_difference": 0.33, "mean_absolute_difference_as_percent_of_the_mean_size": 14.8, "mean_absolute_difference_in_changes_between_members_as_percent_of_their_mean_size": 31.2}, "RPBE against r²SCAN+rVV10": {"on_each_member's_sign": {"agree": 2, "disagree": 0}, "on_each_pair's_order": {"agree": 1, "disagree": 0}, "mean_difference": 0.835, "mean_absolute_difference_as_percent_of_the_mean_size": 37.4, "mean_absolute_difference_in_changes_between_members_as_percent_of_their_mean_size": 23.4}}}]}